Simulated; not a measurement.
{"reaction": "Rh(hfac)(cod) → Rh(cod) + hfac", "what": "Loss of hfac from (1,5-cyclooctadiene)(hexafluoroacetylacetonato)rhodium as a radical, in the gas", "ligands": {"hfac": "hexafluoroacetylacetonato", "cod": "1,5-cyclooctadiene"}, "about": "Each species is calculated as one uncharged molecule in vacuum, in its lowest form found, whatever its form in a real solid, liquid or vapour. Molecules are chosen to fill series, and some have never been made.", "series": ["Loss of X from Rh(cod)X as a radical, in the gas"], "method": {"program": "The DFT code, in Gaussian basis sets, with all electrons and scalar relativity (X2C).", "structures": "Shapes, conformers and spins were searched with the learned potential OrbMol-v2. The lowest few of each spin were then relaxed in PBE0-D3(BJ), which also gave the harmonic vibrations. That used x2c-TZVPPall on C and H, and the energies' basis on other atoms.", "energies": "Single points on those structures, each with a search for lower electronic states, in x2c-TZVPPall (quadruple zeta from K on) with added diffuse functions, and with no counterpoise correction. Open shells are unrestricted, and so is a singlet where that lowers it. Each species has the spin that is lowest in ωB97M-V, which is the main method. ωB97M(2) is a double hybrid. Its second-order term can fail badly for a partly filled d shell, above all in the first row.", "thermal_terms": "An ideal gas at 1 bar, of rigid rotors with PBE0-D3(BJ)'s unscaled harmonic vibrations. The entropy of modes under about 100 cm⁻¹ is damped by Grimme's formula. Only one conformer counts, so entropies and free energies of floppy molecules are rough. All the methods share these terms, and the spin–orbit shift.", "charges_and_bond_orders": "Intrinsic charges and spin populations come from the DFT code's own form of intrinsic atomic orbitals, and bond orders are Wiberg–Mayer indices in similar orbitals.", "spin_orbit_coupling": "Its shift is that of self-consistent two-component PBE0, in a triple-zeta basis with spin–orbit core potentials on heavy atoms. A light degenerate radical has its first-order lowering instead, and a free F, Cl or Br atom has its hydride's shift plus that lowering (an atom's from the DFT code's built-in PBE atom)."}, "check_against_measurements": "This reaction counts as unchecked, as the check had too few cases like it. On 30 measured transition metals' bond enthalpies (nearly all to F, Cl or methyl, and none of them to Zr or Hf), ωB97M-V is off by a mean of 18 kJ/mol (4.8%), and passes the marks that were set beforehand.", "check_of_the_search": "Of 139 random reactions that were searched again, with 2.5 times the effort and other random starts, 0 of 263 species and 2 of 32 saddles came out over 4 kJ/mol lower. The largest fall in a barrier was 41 kJ/mol (13%). The reaction enthalpies moved by a mean of 0.1 kJ/mol (0.04%). That leaves out 1 whose repeat hadn't ended.", "products_less_reactants": {"enthalpy_at_298_K_kJ_per_mol": {"ωB97M-V": 457.0, "PBE0-D3(BJ)": 451.9, "r²SCAN-D4": 469.9, "ωB97M(2)": 484.5}, "agreement": "The 4 values agree on its sign. They span 33 kJ/mol, or 7% of ωB97M-V's.", "its_parts_kJ_per_mol": {"ωB97M-V electronic energy": 474.0, "spin–orbit shift": -0.2, "PBE0-D3(BJ) zero-point energy": -18.8, "heating to 298 K": 2.1}, "PBE0-D3(BJ)_entropy_at_298_K_J_per_mol_K": 233, "ωB97M-V_Gibbs_energy_at_1_bar_kJ_per_mol": {"298 K": 388, "500 K": 338, "700 K": 289}, "D3(BJ)_dispersion's_part_of_PBE0's_value_kJ_per_mol": 18.4}, "the_broken_bond_in_PBE0-D3(BJ)": {"ligand": "hfac", "binds": "by 2 of its 2 possible donor atoms", "distances_Å": {"Rh–O": [2.054, 2.055]}, "sum_of_those_bonds'_orders": 0.63, "ligand's_intrinsic_charge_e": -0.59, "ligand's_Bader_charge_e": -0.71, "electronic_energy_to_part_the_unrelaxed_fragments_kJ_per_mol": 508, "their_relaxation_afterwards_kJ_per_mol": {"the rest": -7, "the ligand": -32}}, "ceilings_on_the_rate": {"method": "A rough ceiling, as no path was searched: the equilibrium constant, times the rate at which the two products would rejoin if every collision of hard spheres 5 Å across did so, and at most kT/h. A barrier to rejoining, a change of spin or the need to line up makes the real rate lower, perhaps by powers of ten. It's the forward rate alone, in the high-pressure limit, so a small molecule at a reactor's pressure can be far slower, and a surface far faster. The rates aren't checked against measurements, and an error of 10 kJ/mol changes one 8-fold at 300 °C. The methods share their entropies, whose error can be tenfold too, and isn't in the spread.", "200 °C": {"log10_of_the_rate_per_s": {"ωB97M-V": -28.5, "PBE0-D3(BJ)": -27.9, "r²SCAN-D4": -29.9, "ωB97M(2)": -31.5}, "spread_across_methods_in_powers_of_ten": 3.6, "in_ωB97M-V": {"set_by": "the products' parting", "ΔH_kJ_per_mol": 457, "log10_of_the_prefactor_of_exp(−ΔH/RT)_per_s": 21.9}}, "300 °C": {"log10_of_the_rate_per_s": {"ωB97M-V": -19.6, "PBE0-D3(BJ)": -19.2, "r²SCAN-D4": -20.8, "ωB97M(2)": -22.1}, "spread_across_methods_in_powers_of_ten": 3.0, "in_ωB97M-V": {"set_by": "the products' parting", "ΔH_kJ_per_mol": 456, "log10_of_the_prefactor_of_exp(−ΔH/RT)_per_s": 21.9}}, "400 °C": {"log10_of_the_rate_per_s": {"ωB97M-V": -13.4, "PBE0-D3(BJ)": -13.0, "r²SCAN-D4": -14.4, "ωB97M(2)": -15.6}, "spread_across_methods_in_powers_of_ten": 2.5, "in_ωB97M-V": {"set_by": "the products' parting", "ΔH_kJ_per_mol": 455, "log10_of_the_prefactor_of_exp(−ΔH/RT)_per_s": 21.9}}}, "species": [{"species": "Rh(hfac)(cod)", "name": "(1,5-cyclooctadiene)(hexafluoroacetylacetonato)rhodium", "formula": "C13H13F6O2Rh", "spin": "singlet", "spins_tried": ["singlet", "triplet"], "starts_relaxed": {"by the learned potential": 54, "by DFT, until clearly higher": 4}, "in_PBE0-D3(BJ)": {"bonds_to_the_centre": [{"ligand": "hfac", "count": 1, "binds": "by 2 of its 2 possible donor atoms", "distances_Å": {"Rh–O": [2.054, 2.055]}, "sum_of_those_bonds'_orders": 0.63, "ligand's_intrinsic_charge_e": -0.59}, {"ligand": "cod", "count": 1, "binds": "by 4 of its 4 possible donor atoms", "distances_Å": {"Rh–C": [2.093, 2.093, 2.107, 2.107]}, "sum_of_those_bonds'_orders": 2.05, "ligand's_intrinsic_charge_e": -0.05}], "angles_degrees": {"O–Rh–O": [90], "O–Rh–cod": [135]}, "centre's_charge_e": {"intrinsic": 0.65, "Bader": 0.67}, "dipole_moment_D": 3.61, "highest_filled_level_eV": -6.47, "orbital_gap_eV": 4.02, "zero_point_energy_kJ_per_mol": 660.6, "entropy_at_298_K_J_per_mol_K": 608, "strongest_harmonic_infrared_bands_[cm⁻¹,km/mol]": [[1195, 469], [1222, 167], [1236, 493], [1283, 408], [1686, 387]], "atoms_Å": "Rh 0.000 0.000 0.000; F -4.608 0.934 0.255; C -3.905 1.794 -0.484; F -4.401 3.014 -0.271; F -4.103 1.492 -1.768; C -2.411 1.687 -0.140; O -1.951 0.542 -0.350; C -1.762 2.818 0.346; C -0.415 2.833 0.695; C 0.189 4.147 1.217; F 0.675 3.971 2.447; F 1.192 4.535 0.429; F -0.698 5.142 1.269; O 0.422 1.903 0.650; H -2.330 3.726 0.457; C 2.219 -1.110 -1.621; C 1.136 -2.180 -1.775; C -0.188 -1.720 -1.203; C -0.616 -1.998 0.098; C 0.180 -2.728 1.146; C 1.630 -2.243 1.228; C 1.746 -0.771 0.894; C 2.039 -0.278 -0.380; H 3.219 -1.561 -1.640; H 2.176 -0.433 -2.478; H 1.439 -3.111 -1.294; H 1.006 -2.416 -2.832; H -0.960 -1.479 -1.928; H -1.687 -1.962 0.278; H -0.309 -2.555 2.108; H 0.140 -3.811 0.975; H 2.014 -2.413 2.235; H 2.270 -2.820 0.560; H 1.954 -0.110 1.731; H 2.463 0.721 -0.432"}}, {"species": "Rh(cod)", "name": "(1,5-cyclooctadiene)rhodium", "formula": "C8H12Rh", "spin": "doublet", "⟨S²⟩_in_ωB97M-V": 0.755, "spins_tried": ["doublet", "quartet"], "starts_relaxed": {"by the learned potential": 46, "by DFT, until clearly higher": 3}, "in_PBE0-D3(BJ)": {"bonds_to_the_centre": [{"ligand": "cod", "count": 1, "binds": "by 4 of its 4 possible donor atoms", "distances_Å": {"Rh–C": [2.103, 2.104, 2.114, 2.114]}, "sum_of_those_bonds'_orders": 2.13, "ligand's_intrinsic_charge_e": -0.33}], "centre's_charge_e": {"intrinsic": 0.33, "Bader": 0.21}, "centre's_intrinsic_spin_population": 0.81, "dipole_moment_D": 0.4, "highest_filled_level_eV": -4.47, "orbital_gap_eV": 3.42, "zero_point_energy_kJ_per_mol": 474.7, "entropy_at_298_K_J_per_mol_K": 380, "strongest_harmonic_infrared_bands_[cm⁻¹,km/mol]": [[3010, 93], [3062, 80], [3096, 35], [3113, 35], [3131, 55]], "atoms_Å": "Rh 0.000 0.000 0.000; C 2.752 0.582 0.831; C 1.909 1.163 1.984; C 0.442 0.798 1.907; C -0.519 1.597 1.267; C -0.225 2.876 0.525; C 0.980 2.790 -0.433; C 1.177 1.416 -1.039; C 2.004 0.435 -0.469; H 3.103 -0.412 1.118; H 3.654 1.194 0.697; H 2.321 0.809 2.931; H 2.005 2.251 2.006; H 0.081 0.111 2.671; H -1.553 1.482 1.590; H -0.075 3.708 1.225; H -1.118 3.128 -0.052; H 1.893 3.085 0.087; H 0.843 3.522 -1.232; H 0.975 1.332 -2.105; H 2.393 -0.333 -1.137"}}, {"species": "hfac", "name": "the neutral radical of the hexafluoroacetylacetonato ligand", "formula": "C5HF6O2", "smiles": "[O]C(=CC(=O)C(F)(F)F)C(F)(F)F", "spin": "doublet", "⟨S²⟩_in_ωB97M-V": 0.775}], "run_times": ["search over shapes, conformers and spins, with the learned potential OrbMol-v2, 3 runs (14 to 35 atoms): 67 to 435 s each on 4 vCPUs (AMD EPYC).", "PBE0-D3(BJ) relaxations and vibrations, in the DFT code (35 atoms): 1,273 s on 16 vCPUs (AMD EPYC).", "single points in four functionals, with PBE0's charges and bond orders, in the DFT code (35 atoms): 468 s on 16 vCPUs (AMD EPYC).", "PBE0-D3(BJ) relaxations and vibrations, in the DFT code, 2 runs (14 to 21 atoms): 222 to 564 s each on 8 vCPUs (AMD EPYC).", "single points in four functionals, with PBE0's charges and bond orders, in the DFT code, 2 runs (14 to 21 atoms): 73 to 343 s each on 8 vCPUs (AMD EPYC).", "PBE0 single points without and with spin–orbit coupling, in the DFT code (35 atoms): 62 s on 16 vCPUs (AMD EPYC).", "PBE0 single points without and with spin–orbit coupling, in the DFT code, 2 runs (14 to 21 atoms): 114 to 154 s each on 8 vCPUs (AMD EPYC).", "PBE0-D3(BJ) single points of the two unrelaxed fragments, in the DFT code (21 atoms): 14 s on 16 vCPUs (AMD EPYC)."]}